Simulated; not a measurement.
{"material": "amorphous Si₇₁Sr₂₉ oxynitride with 59% N", "family": "silicate glasses and oxynitrides", "design": {"base": "Si", "second": "Sr", "second_percent": 29, "third": null, "third_percent": 0, "fourth": null, "fourth_percent": 0, "nitrogen": 59}, "nominal_atomic_percent": {"N": 33.57, "O": 23.33, "Si": 30.6, "Sr": 12.5}, "method": "One cell of this glass, which learned potentials quenched from the melt and DFT then relaxed. One cell's values scatter about the glass's. Springs kept the hot anions from pairing. So fast a quench leaves more disorder than a real glass has, and the composition may really crystallise or unmix. VASP then calculated the cells in r²SCAN+rVV10 at one k-point, without spin. A cell counts as relaxed if no force is over 0.15 eV/Å. A learned potential proposes how the ions follow a strain or a field, and directions in which it slides are pinned. That can leave one cell's modulus a fifth too high. The moduli are Voigt's averages, an upper bound. Neighbours are counted within 1.32 times the cation's usual distance to its three nearest anions, and their means are over the cations. The mean bond length averages each kind of bond's median. The formation energy is from the elements' crystals and molecules, whose runs had their own cutoff and k-meshes, with no correction. The electrons' responses are plain r²SCAN's. The spectrum is of independent electrons on a finer mesh, with the empty bands raised by HSE06's shift. Tauc's line is fitted where α is 30,000 to 200,000 per cm, and no gap is given where it ends well below the cells' lowest transitions. The index is at 633 nm, from ε∞ in a finite field, with that spectrum's dispersion.", "check_against_measurements": {"summary": "Against measurements on dense films and bulk glasses of oxides and oxynitrides, this method's mean error, and its root-mean-square error in a change, were: density 1% low and 5% (45 cases); Young's modulus 18% low and 21% (29 cases); index 1% high and 3% (34 cases); dielectric constant κ 3% low and 37% (76 cases); Tauc gap 13% low and 23% (31 cases, and 1 with no value). Over amorphous materials of all sorts, they were 1% high and 2% for 50 bond lengths, and 1% high and 13% for 53 coordination numbers. No formation energy or thermal conductivity was compared.", "properties": {"density": {"bar": "met", "least_change_taken_as_resolved": "12%"}, "Young's modulus": {"bar": "missed, with an error in a change of 21% (23% among films), against a bar of 11% and 64% for predicting no change", "least_change_taken_as_resolved": "26%"}, "refractive index": {"bar": "missed, with an error in a change of 4.1% among films, against a bar of 3.5% and 19% for predicting no change", "least_change_taken_as_resolved": "7%"}, "dielectric constant κ": {"bar": "missed, with an error in a change of 37% (45% among films), against a bar of 15% and 90% for predicting no change", "least_change_taken_as_resolved": "45%"}, "Tauc gap": {"bar": "missed, with an error in a change of 23%, against a bar of 9% and 39% for predicting no change", "least_change_taken_as_resolved": "26%"}, "mean bond length": {"bar": "missed, with an error in a change of 2.7% among films, against a bar of 2% and 22% for predicting no change", "least_change_taken_as_resolved": "4%"}, "mean coordination number": {"bar": "missed, with an error in a change of 13% (15% among films), against a bar of 10% and 69% for predicting no change", "least_change_taken_as_resolved": "17%"}}}, "atoms_in_the_cell": {"N": 34, "O": 23, "Si": 31, "Sr": 12}, "density_g_per_cm3": 3.244, "youngs_modulus_gpa": 103.61, "mean_coordination": 4.651, "mean_bond_length_angstrom": 2.085, "formation_energy_ev_per_atom": -1.944, "bulk_modulus_gpa": 65.953, "shear_modulus_gpa": 41.84, "failures": [], "structure_from_the_learned_potential": {"cubic_cell_side_angstrom": 11.247, "positions_angstrom": {"N": [[6.035, 4.532, 6.134], [4.237, 5.667, 4.531], [9.673, 0.874, 0.23], [11.14, 10.369, 1.719], [1.356, 9.557, 6.325], [7.312, 5.069, 8.334], [10.986, 4.397, 1.008], [2.498, 2.249, 9.242], [2.99, 0.483, 4.966], [1.518, 2.753, 4.437], [10.688, 1.89, 2.494], [4.684, 0.279, 2.649], [4.89, 2.051, 10.624], [10.348, 4.156, 3.989], [3.151, 2.83, 6.64], [6.621, 2.198, 2.405], [8.619, 4.043, 1.683], [6.159, 10.992, 0.265], [4.327, 9.162, 1.087], [2.397, 9.837, 2.944], [9.44, 3.479, 10.023], [1.017, 0.927, 7.083], [1.472, 5.472, 3.63], [6.989, 10.127, 4.664], [0.327, 8.477, 3.832], [6.504, 0.2, 8.917], [8.741, 8.167, 3.753], [9.297, 0.985, 8.777], [10.154, 5.314, 8.115], [7.728, 6.794, 5.837], [0.42, 0.077, 4.3], [10.761, 7.167, 5.933], [4.629, 2.71, 4.305], [7.4, 2.405, 7.252]], "O": [[8.951, 5.785, 10.588], [1.187, 10.781, 10.55], [10.69, 8.812, 10.613], [9.017, 9.062, 6.402], [3.827, 4.268, 10.624], [2.387, 7.353, 5.302], [1.655, 8.476, 0.744], [2.079, 1.143, 2.442], [5.014, 3.632, 8.428], [6.071, 4.385, 0.798], [8.163, 0.102, 6.648], [7.0, 8.699, 9.619], [4.52, 9.458, 8.853], [4.03, 2.938, 1.764], [7.438, 2.085, 10.521], [6.468, 4.669, 3.406], [3.244, 7.262, 2.646], [0.654, 4.639, 6.197], [5.359, 6.774, 7.491], [6.402, 9.46, 7.155], [1.291, 6.501, 7.964], [6.811, 9.344, 2.2], [8.779, 10.987, 2.722]], "Si": [[9.033, 1.792, 10.239], [2.809, 6.348, 3.956], [7.794, 0.963, 8.003], [9.475, 4.416, 0.229], [0.661, 9.943, 3.226], [7.988, 9.648, 3.402], [9.092, 7.694, 5.43], [5.489, 10.269, 1.589], [9.984, 0.448, 1.796], [10.188, 3.599, 2.419], [6.113, 9.746, 8.763], [0.808, 1.546, 3.476], [3.106, 2.255, 5.085], [2.951, 8.653, 1.851], [6.26, 0.994, 10.473], [1.416, 11.145, 5.733], [7.623, 9.888, 6.17], [6.694, 6.03, 6.848], [7.004, 3.769, 2.092], [5.269, 4.367, 4.589], [2.194, 1.953, 7.634], [3.988, 2.983, 9.504], [5.012, 1.987, 2.737], [0.028, 5.96, 7.065], [4.79, 3.432, 0.44], [6.448, 3.694, 7.57], [8.888, 4.915, 9.078], [0.876, 8.196, 5.368], [0.522, 9.657, 0.26], [0.709, 4.312, 4.518], [3.11, 0.055, 3.264]], "Sr": [[10.213, 2.818, 7.03], [5.861, 6.612, 9.884], [3.951, 8.962, 6.541], [8.352, 9.715, 0.046], [0.321, 6.507, 10.168], [3.56, 10.824, 10.491], [7.192, 1.423, 4.76], [0.919, 2.06, 0.149], [10.907, 10.263, 8.283], [10.619, 6.568, 2.809], [3.304, 5.321, 6.948], [6.301, 7.181, 3.632]]}}, "structure_relaxed_by_dft": {"cubic_cell_side_angstrom": 11.229, "positions_angstrom": {"N": [[6.014, 4.536, 6.141], [4.222, 5.646, 4.525], [9.684, 0.885, 0.221], [11.139, 10.361, 1.709], [1.355, 9.529, 6.318], [7.277, 5.083, 8.345], [10.978, 4.37, 1.019], [2.451, 2.294, 9.232], [2.993, 0.462, 4.968], [1.518, 2.738, 4.443], [10.668, 1.883, 2.507], [4.687, 0.26, 2.638], [4.864, 2.047, 10.604], [10.318, 4.125, 4.017], [3.156, 2.818, 6.635], [6.626, 2.191, 2.383], [8.611, 4.067, 1.7], [6.143, 10.965, 0.248], [4.336, 9.115, 1.065], [2.399, 9.812, 2.933], [9.412, 3.487, 10.01], [1.013, 0.922, 7.07], [1.454, 5.443, 3.625], [6.993, 10.133, 4.622], [0.322, 8.457, 3.827], [6.477, 0.22, 8.887], [8.722, 8.128, 3.74], [9.275, 0.974, 8.768], [10.124, 5.293, 8.093], [7.703, 6.787, 5.834], [0.419, 0.062, 4.298], [10.738, 7.145, 5.923], [4.633, 2.687, 4.306], [7.411, 2.428, 7.237]], "O": [[8.964, 5.798, 10.589], [1.183, 10.761, 10.514], [10.667, 8.788, 10.606], [9.0, 9.058, 6.379], [3.824, 4.284, 10.607], [2.372, 7.321, 5.295], [1.656, 8.465, 0.733], [2.085, 1.135, 2.451], [4.997, 3.608, 8.41], [6.072, 4.392, 0.796], [8.142, 0.116, 6.629], [7.002, 8.706, 9.573], [4.511, 9.436, 8.838], [4.038, 2.928, 1.764], [7.428, 2.07, 10.526], [6.469, 4.646, 3.424], [3.221, 7.24, 2.639], [0.665, 4.63, 6.203], [5.332, 6.793, 7.484], [6.377, 9.474, 7.113], [1.286, 6.491, 7.971], [6.819, 9.295, 2.159], [8.772, 10.948, 2.684]], "Si": [[9.024, 1.797, 10.224], [2.794, 6.32, 3.947], [7.778, 0.976, 7.985], [9.466, 4.415, 0.237], [0.661, 9.917, 3.218], [7.981, 9.614, 3.372], [9.075, 7.674, 5.427], [5.489, 10.234, 1.573], [9.977, 0.446, 1.784], [10.174, 3.591, 2.434], [6.103, 9.75, 8.723], [0.807, 1.535, 3.485], [3.109, 2.233, 5.083], [2.953, 8.631, 1.839], [6.238, 0.995, 10.45], [1.419, 11.117, 5.729], [7.608, 9.888, 6.135], [6.672, 6.035, 6.857], [6.998, 3.771, 2.091], [5.257, 4.348, 4.599], [2.174, 1.967, 7.623], [3.963, 2.989, 9.491], [5.021, 1.969, 2.732], [0.022, 5.95, 7.063], [4.788, 3.434, 0.437], [6.436, 3.7, 7.572], [8.86, 4.925, 9.07], [0.868, 8.171, 5.363], [0.523, 9.644, 0.255], [0.706, 4.287, 4.527], [3.117, 0.041, 3.262]], "Sr": [[10.17, 2.836, 6.997], [5.782, 6.693, 9.896], [3.942, 8.932, 6.518], [8.348, 9.721, 0.01], [0.346, 6.491, 10.184], [3.55, 10.798, 10.475], [7.257, 1.451, 4.728], [0.944, 2.065, 0.179], [10.898, 10.244, 8.27], [10.596, 6.548, 2.815], [3.297, 5.33, 6.942], [6.294, 7.151, 3.639]]}}, "run_times": ["melt and quench on the learned potential PET-MAD-S 1.6 (with VASP's single points, to correct its pressure), 6 runs (100 to 102 atoms): 6,196 to 7,216 s each on 4 vCPUs (AMD EPYC).", "r²SCAN+rVV10 relaxation in VASP, 6 runs (100 to 102 atoms): 306 to 831 s each on 16 vCPUs (AMD EPYC, Intel Xeon).", "r²SCAN response to a field in VASP, 4 runs (100 to 102 atoms): 547 to 1,784 s each on 16 vCPUs (AMD EPYC, Intel Xeon).", "r²SCAN+rVV10 force constants in VASP, 4 runs (100 to 102 atoms): 424 to 631 s each on 16 vCPUs (AMD EPYC, Intel Xeon).", "r²SCAN+rVV10 elastic constants in VASP, 6 runs (100 to 102 atoms): 463 to 987 s each on 16 vCPUs (AMD EPYC).", "HSE06 levels in VASP, 4 runs (100 to 102 atoms): 143 to 281 s each on 16 vCPUs (AMD EPYC, Intel Xeon).", "r²SCAN optical spectrum in VASP, 4 runs (100 to 102 atoms): 493 to 1,038 s each on 16 vCPUs (AMD EPYC)."]}